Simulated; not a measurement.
{"step": "SiBr2* → SiBr* + Br*", "face": "C54-TiSi₂(111)", "about": "Part of a network of reactions for the thermal atomic layer deposition of TiSi2 on itself. The slab was cut from the crystal at rev-vdW-DF2's lattice (a = 4.805, b = 8.267, c = 8.541 Å), and is 6.9 Å thick, with its lowest 42% of atoms held and Si outermost. In rev-vdW-DF2 it had the lowest surface energy of 26 endings of 9 low-index faces that aren't polar, each in its smallest cell, at chemical potentials midway between those of the film's equilibria with its two neighbouring solids. In rev-vdW-DF2's tests of this slab with Cl, CO and an adatom, a finer k-mesh than the energies' moved an energy of adsorption by up to 0.01 eV (1.1%), a wider cell (where the site was the same) by 0.006 eV (0.5%), and more held layers by 0.04 eV (3.5%), where the percentages are of those energies' mean size. The film is taken to be this form of the crystal, though it may grow in another, or be amorphous.", "method": "Plane-wave PAW DFT in our DFT code. rev-vdW-DF2 made the structures and vibrations, from starts that learned potentials proposed, and r²SCAN+rVV10, optB88-vdW and RPBE are single points on those structures. optB88-vdW is close kin to rev-vdW-DF2, so their agreement shows little, and RPBE has no dispersion, so it binds large fragments too weakly. A star marks what is adsorbed. Each fragment is alone in its cell on a clean face, where a film that grows is crowded and rough. Energies are electronic, with no zero-point energy unless they say so. The slab is Ti24Si48, with its lowest 30 atoms held, in a cell of 1.36 nm² by 22.5 Å, with a dipole correction. Its k-mesh is 2×2 shifted for structures and 3×3 for energies, which are extrapolated from a Gaussian smearing of 0.2 eV. Each energy had a search for lower electronic states. rev-vdW-DF2's also tested for a magnet, and the other methods have spin only where it found one. Wavenumbers are with the slab held still, so by the reduced mass the stretch of a bond to one of its atoms is too low, by up to about half where that atom is much the lighter. Reactants and products are each at their lowest found, and apart, from runs that aren't among those timed here. Free molecules and solids were relaxed in rev-vdW-DF2 too, in cells and meshes of their own, and each method has one cutoff for them and the slab. Atoms count as bonded within 1.22 times the sum of their covalent radii plus 0.1 Å, and hollows of different stacking aren't told apart.", "search": "The learned potential PET-MAD began 18 scans and 40 guesses with the bonds half made, and refined the lowest, which it also tried at 24 other places. Another learned potential climbed from 32 copies of the lowest tops. DFT tried 3 of the lowest paths, and a lower one may exist. Moves between sites and conformers are taken to be faster than the step. One calculator jumped between all these structures, which is the likely cause of any warning on its trajectory's energy.", "known_errors": ["Against 15 barriers of small molecules on Ru, Rh, Ir and NiAl, derived from measurements (three are those of functionals that match molecular beams, one of them RPBE), the mean absolute error was 0.41 eV (46% of the mean size) in rev-vdW-DF2, 0.50 (55%) in r²SCAN+rVV10, 0.35 (39%) in optB88-vdW and 0.16 (18%) in RPBE. On average rev-vdW-DF2 put the 7 from the gas 0.56 eV (77%) too low, the 5 splittings on the surface 0.29 eV (31%) too low and the 3 recombinations 0.28 eV (22%) too high. In rev-vdW-DF2, 29 differences between them of over 0.2 eV (0.87 on average) were 58% off, and 86% had the right sign. So rev-vdW-DF2 missed our pass mark (0.2 eV and 25%, with differences under 50% off and 85% right in sign). RPBE met it. Trends between faces are barely tested. No measured case had a halogen, a precursor or a large ligand, or was on Mo or a silicide.", "A random 162 steps were searched again on PET-MAD alone, about three times as hard and from another seed. In rev-vdW-DF2 its top was over 0.1 eV lower (about 14% of a typical barrier) in 24, and that much higher in 11. Only 10 of the lower ones were converged saddles that lead to the products, and those were at most 0.5 eV lower.", "As a test of the program alone, VASP made r²SCAN+rVV10 single points on the same structures for 1099 steps of smaller fragments without spin. Its barriers differed from our DFT code's by a mean 0.004 eV (0.6% of their mean size), and by at most 0.03."], "outcome": "The top is a saddle that was converged on DFT's forces, with a negative curvature along its mode. DFT relaxations from its two sides gave the structures before and after it. Those could stop at 0.05 eV/Å, so either may be a shelf and no true minimum.", "top_above_the_reactants_eV": {"rev-vdW-DF2": 0.5, "r²SCAN+rVV10": 0.54, "optB88-vdW": 0.5, "RPBE": 0.42, "range": "0.12 eV, 24% of their mean size (0.04 eV without RPBE)"}, "top_above_the_free_molecule_eV": {"rev-vdW-DF2": -1.54, "r²SCAN+rVV10": -1.74, "optB88-vdW": -1.49, "RPBE": -0.84, "range": "0.90 eV, 64% of their mean size (0.25 eV without RPBE)", "signs": "agree"}, "reaction_energy_eV": {"rev-vdW-DF2": -0.01, "r²SCAN+rVV10": 0.03, "optB88-vdW": 0.09, "RPBE": 0.07, "range": "0.10 eV, of values near zero (0.10 eV without RPBE)", "signs": "too near zero to tell"}, "rates": {"about": "By transition-state theory, at kT/h over the highest in free energy of the top and the two sides, with no tunnelling, diffusion or count of equivalent paths. Where two fragments meet, a constant is per site, and is to be multiplied by both coverages. The adsorbate's atoms vibrate harmonically on a rigid slab, with imaginary modes and those under 50 cm⁻¹ raised to that, which understates the entropy of what is loosely bound.", "°C": [200, 300, 400], "forward": {"rev-vdW-DF2_zero_point_change_to_the_top_eV": -0.02, "rev-vdW-DF2_prefactor_over_the_top_at_300_°C_per_s": "4.8e+12", "log10_rate_constant_per_s": {"rev-vdW-DF2": [7.5, 8.4, 9.1], "r²SCAN+rVV10": [7.1, 8.1, 8.8], "optB88-vdW": [7.5, 8.4, 9.1], "RPBE": [8.3, 9.1, 9.6], "range": [1.2, 1.0, 0.8], "range_without_RPBE": [0.4, 0.3, 0.3]}}, "backward": {"rev-vdW-DF2_zero_point_change_to_the_top_eV": -0.01, "rev-vdW-DF2_prefactor_over_the_top_at_300_°C_per_s": "4.0e+12", "log10_rate_constant_per_s": {"rev-vdW-DF2": [7.3, 8.2, 8.9], "r²SCAN+rVV10": [7.4, 8.3, 9.0], "optB88-vdW": [8.4, 9.1, 9.7], "RPBE": [9.0, 9.6, 10.1], "range": [1.7, 1.4, 1.2], "range_without_RPBE": [1.1, 0.9, 0.8]}}, "from_the_gas": {"about": "Of an ideal gas that is trapped at every collision, and then either leaves or takes this step, on 15 sites a nm².", "collisions_per_site_and_s_at_10_Pa": [5900.0, 5400.0, 4900.0], "log10_chance_per_collision": {"rev-vdW-DF2": [0.0, 0.0, 0.0], "r²SCAN+rVV10": [0.0, 0.0, 0.0], "optB88-vdW": [0.0, 0.0, 0.0], "RPBE": [0.0, 0.0, 0.0], "range": [0.0, 0.0, 0.0], "range_without_RPBE": [0.0, 0.0, 0.0]}}}, "in_rev-vdW-DF2": {"apart": {"SiBr2*": "Si to 2 Si and 1 Ti", "Br*": "Br to 1 Si and 1 Ti", "SiBr*": "Si to 3 Si and 2 Ti"}, "along_the_path": {"before": {"eV_against_the_top_on_the_structures_mesh": -0.49, "parting_Br1–Si2_Å": 2.29, "bonded": "Si to 2 Si and 1 Ti"}, "top": {"eV_against_the_top_on_the_structures_mesh": 0.0, "parting_Br1–Si2_Å": 3.35, "bonded": "Br to 1 Si; Si to 2 Si and 1 Ti"}, "after": {"eV_against_the_top_on_the_structures_mesh": -0.01, "parting_Br1–Si2_Å": 3.84, "bonded": "Br to 1 Si; Si to 2 Si and 1 Ti"}}, "at_the_top": {"bonds_to_the_slab_Å": {"Br1–Si(s)": [2.37], "Si2–Ti(s)": [2.4], "Si2–Si(s)": [2.48, 2.52]}, "own_bonds_Å": {"Si2–Br3": 2.22}, "bader_charge_e": -0.65, "bader_charges_e": {"Br1": -0.61, "Si2": 0.57, "Br3": -0.6}, "work_function_eV": {"clean": 4.68, "with_it": 4.84}, "d_band_centre_of_the_bonded_atoms_when_clean_eV": 1.13, "largest_move_of_a_slab_atom_Å": 0.21, "wavenumbers_cm-1": "29i 29 35 36 73 140 161 173 481", "structure_Å": "Br1 0.00 0.00 2.49; Si2 -1.27 -2.79 1.14; Br3 -0.92 -4.14 2.87; Si(s) -0.33 0.29 0.17; Ti(s) -1.61 -1.75 -1.00; Si(s) 0.36 -3.32 -0.71; Si(s) -3.35 -3.52 -0.02"}}, "notes": ["No barrier was sought between the gas and its adsorbed state."], "run_times": ["a search for a fragment's poses with the learned potential PET-MAD (75 atoms): 292 s on 16 vCPUs (AMD EPYC).", "a search for a step's saddles with the learned potential PET-MAD (75 atoms): 363 s on 16 vCPUs (AMD EPYC).", "rev-vdW-DF2 search for a saddle and its ends in our DFT code, with the learned potential PET-MAD choosing the steps, 2 runs (75 atoms): 153 to 576 s each on 16 vCPUs (AMD EPYC).", "rev-vdW-DF2 relaxation of a slab in our DFT code (72 atoms): 25 s on 16 vCPUs (AMD EPYC).", "rev-vdW-DF2 single point on a slab in our DFT code, with a search for lower electronic states, 3 runs (72 to 75 atoms): 15 to 176 s each on 16 vCPUs (AMD EPYC).", "r²SCAN+rVV10 single point on a slab in our DFT code, with a search for lower electronic states, 2 runs (72 to 75 atoms): 68 to 149 s each on 16 vCPUs (AMD EPYC).", "optB88-vdW single point on a slab in our DFT code, with a search for lower electronic states, 2 runs (72 to 75 atoms): 23 to 42 s each on 16 vCPUs (AMD EPYC).", "RPBE single point on a slab in our DFT code, with a search for lower electronic states, 2 runs (72 to 75 atoms): 31 to 41 s each on 16 vCPUs (AMD EPYC).", "searches for saddles and their ends with a learned potential, and not DFT (75 atoms): 14 s on one shared H100.", "rev-vdW-DF2 force constants of an adsorbate by finite differences in our DFT code (75 atoms): 242 s on 16 vCPUs (AMD EPYC)."]}